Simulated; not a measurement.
{"step": "cyclo[CH2CH2CH2CH2CH]* → cyclo[CH2CH2CH2CHCH]* + H*", "face": "CoSi(100)", "about": "Part of a network of reactions for the thermal atomic layer deposition of CoSi on itself. The slab was cut from the crystal at rev-vdW-DF2's lattice (a = 4.419 Å), and is 7.5 Å thick, with its lowest 50% of atoms held and Co and Si outermost. In rev-vdW-DF2 it had the lowest surface energy, by only 1 to 3%, of 29 endings of 6 low-index faces that aren't polar, each in its smallest cell, at chemical potentials midway between those of the film's equilibria with its two neighbouring solids. In rev-vdW-DF2's tests of this slab with Cl, CO and an adatom, a finer k-mesh than the energies' moved an energy of adsorption by up to 0.008 eV (0.5%), a wider cell (where the site was the same) by 0.005 eV (0.3%), and more held layers by 0.01 eV (0.7%), where the percentages are of those energies' mean size. The clean slab has no moment in rev-vdW-DF2, but r²SCAN+rVV10 has a magnetic state that is 20 meV an atom lower, which isn't used.", "method": "Plane-wave PAW DFT in our DFT code. rev-vdW-DF2 made the structures and vibrations, from starts that learned potentials proposed, and r²SCAN+rVV10, optB88-vdW and RPBE are single points on those structures. optB88-vdW is close kin to rev-vdW-DF2, so their agreement shows little, and RPBE has no dispersion, so it binds large fragments too weakly. A star marks what is adsorbed. Each fragment is alone in its cell on a clean face, where a film that grows is crowded and rough. Energies are electronic, with no zero-point energy unless they say so. The slab is Co48Si48, with its lowest 48 atoms held, in a cell of 1.17 nm² by 25 Å, with a dipole correction. Its k-mesh is 2×2 shifted for structures and 3×3 for energies, which are extrapolated from a Gaussian smearing of 0.2 eV. Each energy had a search for lower electronic states. rev-vdW-DF2's also tested for a magnet, and the other methods have spin only where it found one. Wavenumbers are with the slab held still, so by the reduced mass the stretch of a bond to one of its atoms is too low, by up to about half where that atom is much the lighter. Reactants and products are each at their lowest found, and apart, from runs that aren't among those timed here. Atoms count as bonded within 1.22 times the sum of their covalent radii plus 0.1 Å, and hollows of different stacking aren't told apart.", "search": "The learned potential PET-MAD began 18 scans and 40 guesses with the bonds half made, and refined the lowest, which it also tried at 24 other places. Another learned potential climbed from 32 copies of the lowest tops. DFT tried 3 of the lowest paths, and a lower one may exist. Moves between sites and conformers are taken to be faster than the step. One calculator jumped between all these structures, which is the likely cause of any warning on its trajectory's energy.", "known_errors": ["Against 15 barriers of small molecules on Ru, Rh, Ir and NiAl, derived from measurements (three are those of functionals that match molecular beams, one of them RPBE), the mean absolute error was 0.41 eV (46% of the mean size) in rev-vdW-DF2, 0.50 (55%) in r²SCAN+rVV10, 0.35 (39%) in optB88-vdW and 0.16 (18%) in RPBE. On average rev-vdW-DF2 put the 7 from the gas 0.56 eV (77%) too low, the 5 splittings on the surface 0.29 eV (31%) too low and the 3 recombinations 0.28 eV (22%) too high. In rev-vdW-DF2, 29 differences between them of over 0.2 eV (0.87 on average) were 58% off, and 86% had the right sign. So rev-vdW-DF2 missed our pass mark (0.2 eV and 25%, with differences under 50% off and 85% right in sign). RPBE met it. Trends between faces are barely tested. No measured case had a halogen, a precursor or a large ligand, or was on Mo or a silicide.", "A random 162 steps were searched again on PET-MAD alone, about three times as hard and from another seed. In rev-vdW-DF2 its top was over 0.1 eV lower (about 14% of a typical barrier) in 24, and that much higher in 11. Only 10 of the lower ones were converged saddles that lead to the products, and those were at most 0.5 eV lower.", "As a test of the program alone, VASP made r²SCAN+rVV10 single points on the same structures for 1099 steps of smaller fragments without spin. Its barriers differed from our DFT code's by a mean 0.004 eV (0.6% of their mean size), and by at most 0.03."], "outcome": "The top is a saddle that was converged on DFT's forces, with a negative curvature along its mode. DFT relaxations from its two sides gave the structures before and after it. Those could stop at 0.05 eV/Å, so either may be a shelf and no true minimum.", "top_above_the_reactants_eV": {"rev-vdW-DF2": 0.52, "r²SCAN+rVV10": 0.59, "optB88-vdW": 0.66, "RPBE": 0.59, "range": "0.14 eV, 24% of their mean size (0.14 eV without RPBE)"}, "reaction_energy_eV": {"rev-vdW-DF2": -0.03, "r²SCAN+rVV10": 0.03, "optB88-vdW": 0.03, "RPBE": 0.01, "range": "0.06 eV, of values near zero (0.06 eV without RPBE)", "signs": "too near zero to tell"}, "rates": {"about": "By transition-state theory, at kT/h over the highest in free energy of the top and the two sides, with no tunnelling, diffusion or count of equivalent paths. Where two fragments meet, a constant is per site, and is to be multiplied by both coverages. The adsorbate's atoms vibrate harmonically on a rigid slab, with imaginary modes and those under 50 cm⁻¹ raised to that, which understates the entropy of what is loosely bound.", "°C": [200, 300, 400], "forward": {"rev-vdW-DF2_zero_point_change_to_the_top_eV": -0.13, "rev-vdW-DF2_prefactor_over_the_top_at_300_°C_per_s": "8.8e+12", "log10_rate_constant_per_s": {"rev-vdW-DF2": [8.6, 9.4, 10.0], "r²SCAN+rVV10": [7.9, 8.9, 9.5], "optB88-vdW": [7.2, 8.3, 9.0], "RPBE": [7.9, 8.9, 9.5], "range": [1.4, 1.1, 1.0], "range_without_RPBE": [1.4, 1.1, 1.0]}}, "backward": {"rev-vdW-DF2_zero_point_change_to_the_top_eV": -0.01, "rev-vdW-DF2_prefactor_over_the_top_at_300_°C_per_s": "5.3e+12", "log10_rate_constant_per_s": {"rev-vdW-DF2": [6.9, 7.9, 8.7], "r²SCAN+rVV10": [6.9, 7.9, 8.7], "optB88-vdW": [6.2, 7.3, 8.2], "RPBE": [6.7, 7.8, 8.5], "range": [0.7, 0.6, 0.5], "range_without_RPBE": [0.7, 0.6, 0.5]}}}, "in_rev-vdW-DF2": {"apart": {"cyclo[CH2CH2CH2CH2CH]*": "C to 1 Si; H to 1 Co", "cyclo[CH2CH2CH2CHCH]*": "C to 1 Co (×2)", "H*": "H to 1 Co and 1 Si"}, "along_the_path": {"before": {"eV_against_the_top_on_the_structures_mesh": -0.17, "parting_C3–H5_Å": 1.18, "bonded": "C to 1 Co (×2); H to 1 Co"}, "top": {"eV_against_the_top_on_the_structures_mesh": 0.0, "parting_C3–H5_Å": 1.54, "bonded": "C to 1 Co (×2); H to 1 Co"}, "after": {"eV_against_the_top_on_the_structures_mesh": -0.12, "parting_C3–H5_Å": 2.07, "bonded": "C to 1 Co (×2); H to 2 Co"}}, "at_the_top": {"bonds_to_the_slab_Å": {"C1–Co(s)": [2.08], "C3–Co(s)": [2.12], "H5–Co(s)": [1.58]}, "own_bonds_Å": {"C1–C3": 1.44, "C3–C6": 1.53, "C6–C9": 1.54, "C1–C12": 1.52, "C9–C12": 1.54}, "bader_charge_e": -0.17, "bader_charges_e": {"C1": -0.16, "C3": -0.11, "C6": 0.04, "C9": 0.03, "C12": 0.04}, "work_function_eV": {"clean": 4.79, "with_it": 4.17}, "d_band_centre_of_the_bonded_atoms_when_clean_eV": -1.05, "largest_move_of_a_slab_atom_Å": 0.26, "wavenumbers_cm-1": "798i 55 72 90 175 232 249 343 478 580 624 717 804 834 885 895 923 952 1005 1014 1062 1098 1125 1160 1199 1240 1256 1266 1299 1338 1419 1424 1438 1628 2906 2915 2924 2942 2957 2998 3000 3012", "structure_Å": "C1 0.00 0.00 2.10; H2 -0.49 0.97 2.23; C3 1.44 -0.04 2.16; H4 2.00 0.90 2.26; H5 2.16 -0.36 0.83; C6 1.86 -1.22 3.02; H7 2.10 -0.82 4.02; H8 2.76 -1.74 2.66; C9 0.62 -2.13 3.09; H10 0.65 -2.88 2.28; H11 0.56 -2.69 4.03; C12 -0.57 -1.18 2.88; H13 -1.43 -1.66 2.39; H14 -0.94 -0.79 3.85; Co(s) 0.72 -0.32 0.18"}}, "run_times": ["a search for a fragment's poses with the learned potential PET-MAD (110 atoms): 886 s on 16 vCPUs (AMD EPYC).", "a search for a step's saddles with the learned potential PET-MAD (110 atoms): 1,728 s on 16 vCPUs (AMD EPYC).", "rev-vdW-DF2 search for a saddle and its ends in our DFT code, with the learned potential PET-MAD choosing the steps (110 atoms): 821 s on 16 vCPUs (AMD EPYC).", "rev-vdW-DF2 relaxation of a slab in our DFT code (96 atoms): 26 s on 16 vCPUs (AMD EPYC).", "rev-vdW-DF2 single point on a slab in our DFT code, with a search for lower electronic states, 3 runs (96 to 110 atoms): 18 to 615 s each on 16 vCPUs (AMD EPYC).", "r²SCAN+rVV10 single point on a slab in our DFT code, with a search for lower electronic states, 2 runs (96 to 110 atoms): 173 to 209 s each on 16 vCPUs (AMD EPYC).", "optB88-vdW single point on a slab in our DFT code, with a search for lower electronic states, 2 runs (96 to 110 atoms): 42 to 69 s each on 16 vCPUs (AMD EPYC).", "RPBE single point on a slab in our DFT code, with a search for lower electronic states, 2 runs (96 to 110 atoms): 36 to 82 s each on 16 vCPUs (AMD EPYC).", "searches for saddles and their ends with a learned potential, and not DFT (110 atoms): 28 s on one shared H100.", "rev-vdW-DF2 force constants of an adsorbate by finite differences in our DFT code, 3 runs (110 atoms): 588 to 786 s each on 16 vCPUs (AMD EPYC)."]}